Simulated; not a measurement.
{"series": "Adatoms on Al(111) with Bi in a quarter of its top layer", "what_changes": "the adatom", "about": "These values are gathered from the members' own records, and the series may have further members that aren't given here. A pair of members is compared in the methods that have both. The methods disagree on it if two put it in opposite orders, each by more than any stated margin, and it's otherwise too close to tell if one is within that margin. Signs are counted likewise. A percentage is null where the mean size is within the margin. Agreement between methods doesn't show that they're right.", "quantities": [{"quantity": "adsorption energy, in eV", "methods_and_checks": ["Plane-wave PAW in the DFT code. Sites and paths were searched on a learned potential that was corrected to each member's first method, and were converged in every semilocal one, while any hybrid's values are single points. An adsorption energy is from the clean slab and the free atom, and is negative where the atom binds. Against 26 measured adsorption energies of metal atoms, nearly all on metals, r²SCAN+rVV10's median error is 26% (0.53 eV; always guessing the measured median gives 15%), and it binds too strongly in 21. That misses our mark of 10%."], "members": [{"member": "Al", "note": "Its own record lists a doubt, and the adatom is only metastable on the surface. A rearranged structure has an adsorption energy of -4.03 eV in r²SCAN+rVV10.", "r²SCAN+rVV10": -2.819, "PBEsol": -3.005, "RPBE": -2.455}, {"member": "Co", "note": "Its own record lists a doubt, and the adatom is only metastable on the surface. A rearranged structure has an adsorption energy of -5.76 eV in r²SCAN+rVV10.", "r²SCAN+rVV10": -4.063, "PBEsol": -4.991, "RPBE": -3.949}, {"member": "Cu", "note": "Its own record lists a doubt, and the adatom is only metastable on the surface. A rearranged structure has an adsorption energy of -4.63 eV in r²SCAN+rVV10.", "r²SCAN+rVV10": -3.417, "PBEsol": -3.379, "RPBE": -2.605}, {"member": "Mo", "note": "Its own record lists a doubt, and the adatom is only metastable on the surface. A rearranged structure has an adsorption energy of -6.84 eV in r²SCAN+rVV10.", "r²SCAN+rVV10": -3.881, "PBEsol": -4.746}], "agreement": {"margin": 0.02, "all methods": {"on_each_member's_sign": {"agree": 4, "disagree": 0}, "on_each_pair's_order": {"agree": 6, "disagree": 0}}, "PBEsol against r²SCAN+rVV10": {"on_each_member's_sign": {"agree": 4, "disagree": 0}, "on_each_pair's_order": {"agree": 6, "disagree": 0}, "mean_difference": -0.485, "mean_absolute_difference_as_percent_of_the_mean_size": 14.2, "mean_absolute_difference_in_changes_between_members_as_percent_of_their_mean_size": 85.2}, "RPBE against r²SCAN+rVV10": {"on_each_member's_sign": {"agree": 3, "disagree": 0}, "on_each_pair's_order": {"agree": 3, "disagree": 0}, "mean_difference": 0.43, "mean_absolute_difference_as_percent_of_the_mean_size": 12.5, "mean_absolute_difference_in_changes_between_members_as_percent_of_their_mean_size": 56.1}}}, {"quantity": "barrier for hopping, in the easiest direction, in eV", "methods_and_checks": ["Plane-wave PAW in the DFT code. Sites and paths were searched on a learned potential that was corrected to each member's first method, and were converged in every semilocal one, while any hybrid's values are single points. A barrier for hopping is the highest saddle on the lowest route that was found from the adatom's lowest site to a copy of it, less that site's energy. On flat faces, mostly of metals, r²SCAN+rVV10's barriers have a median error of 26% against 87 measurements, which misses our mark of 20%. No strained, capped, alloyed or partly covered metal was among them."], "members": [{"member": "Co", "note": "Its own record lists a doubt, and the adatom is only metastable on the surface. A rearranged structure has an adsorption energy of -5.76 eV in r²SCAN+rVV10.", "r²SCAN+rVV10": 0.498, "PBEsol": 0.591, "RPBE": 0.51}, {"member": "Cu", "note": "Its own record lists a doubt, and the adatom is only metastable on the surface. A rearranged structure has an adsorption energy of -4.63 eV in r²SCAN+rVV10.", "r²SCAN+rVV10": 0.38, "PBEsol": 0.646, "RPBE": 0.327}], "agreement": {"margin": 0.02, "all methods": {"on_each_member's_sign": {"agree": 2, "disagree": 0}, "on_each_pair's_order": {"agree": 0, "disagree": 1}}, "PBEsol against r²SCAN+rVV10": {"on_each_member's_sign": {"agree": 2, "disagree": 0}, "on_each_pair's_order": {"agree": 0, "disagree": 1}, "mean_difference": 0.179, "mean_absolute_difference_as_percent_of_the_mean_size": 40.9, "mean_absolute_difference_in_changes_between_members_as_percent_of_their_mean_size": 146.6}, "RPBE against r²SCAN+rVV10": {"on_each_member's_sign": {"agree": 2, "disagree": 0}, "on_each_pair's_order": {"agree": 1, "disagree": 0}, "mean_difference": -0.0205, "mean_absolute_difference_as_percent_of_the_mean_size": 7.4, "mean_absolute_difference_in_changes_between_members_as_percent_of_their_mean_size": 55.1}}}, {"quantity": "barrier for exchange with a surface atom, in eV", "methods_and_checks": ["Plane-wave PAW in the DFT code. Sites and paths were searched on a learned potential that was corrected to each member's first method, and were converged in every semilocal one, while any hybrid's values are single points. In an exchange the adatom takes a surface atom's place, and that atom becomes the adatom. On flat faces, mostly of metals, r²SCAN+rVV10's barriers have a median error of 26% against 87 measurements, which misses our mark of 20%. No strained, capped, alloyed or partly covered metal was among them."], "members": [{"member": "Co", "note": "Its own record lists a doubt, and the adatom is only metastable on the surface. A rearranged structure has an adsorption energy of -5.76 eV in r²SCAN+rVV10.", "r²SCAN+rVV10": 0.157, "RPBE": 0.126}, {"member": "Cu", "note": "Its own record lists a doubt, and the adatom is only metastable on the surface. A rearranged structure has an adsorption energy of -4.63 eV in r²SCAN+rVV10.", "r²SCAN+rVV10": 0.09, "RPBE": 0.034}], "agreement": {"margin": 0.02, "RPBE against r²SCAN+rVV10": {"on_each_member's_sign": {"agree": 2, "disagree": 0}, "on_each_pair's_order": {"agree": 1, "disagree": 0}, "mean_difference": -0.0435, "mean_absolute_difference_as_percent_of_the_mean_size": 35.2, "mean_absolute_difference_in_changes_between_members_as_percent_of_their_mean_size": 37.3}}}]}